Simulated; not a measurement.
{"formula": "ScTi2Mo", "space_group": "P4/mmm", "property": "magnetic ground state among collinear orders", "method": {"name": "r²SCAN", "program": "dft", "known_error": "On metals with no moment on V to Ni or in an f shell in our tests, it told rightly whether a magnet has a net moment or is an antiferromagnet in 4 of 7, gave moments to 7 of 18 that have no magnetic order, and made weak magnets' moments several times too large. Its competing phases and elements may have used any of our builds. Put on one zero, their energies agreed within 0.13 meV per atom in nine of ten, but about one magnetic run in fifty ended in another state."}, "notes": ["The moments are spins alone, and a site's is that within a sphere whose radius is about 0.4 of its atom's shortest bond.", "The polarisation is averaged over about 0.1 eV."], "caution": "Some of these results are doubtful; see the notes after them.", "structure": {"cell": {"a": 3.261, "c": 6.964}, "sites": [["Sc", "1a", 0, 0, 0], ["Ti", "2h", 0.5, 0.5, 0.2983], ["Mo", "1b", 0, 0, 0.5]], "relaxed_in": "r²SCAN", "starting_structure": "a calculated one from the Alexandria database"}, "values": {"magnetic_order": "ferrimagnetic", "kind_of_order_is_decided_in_this_method": false, "net_moment_μB_per_formula_unit": 1.46, "magnetisation_T": 0.23, "site_moments_μB": {"Sc": 0.45, "Ti": 0.36, "Mo": -0.23}, "spin_polarisation_at_fermi_level_percent": 37, "list_of_orders": [{"order": "the ground state's order (spins opposed in all of the Mo–Ti pairs at 2.70 Å)", "energy_meV_per_magnetic_atom": 0}, {"order": "spins opposed in all of the Ti–Ti pairs at 2.81 Å and none at 4.15 Å (no moment on Mo)", "energy_meV_per_magnetic_atom": 3.8}, {"order": "spins opposed in all of the Ti–Ti pairs at 2.81 Å and all at 4.15 Å (no moment on Sc and no moment on Mo)", "energy_meV_per_magnetic_atom": 6.2}]}, "ground_state": {"method": "r²SCAN", "program": "dft", "energy_above_hull_meV_per_atom": 70}, "notes_on_the_results": {"notes": ["By their coarse meshes of k-points, the list's energies can be several meV off.", "The magnetic order is undecided, since the lowest states are too close to rank with confidence. One of them has opposed spins and no net moment, and the values are for another. Spins are opposed in all of the Mo–Ti pairs at 2.70 Å and in none of the Ti–Ti pairs at 2.81 Å. DFT often gives a metal weak moments that the real one lacks, so this one's may not be real.", "This is the lowest state found from 21 collinear starts. The list's distances and energies, per Sc or Ti or Mo atom, are from rougher runs with fewer k-points, on the structure relaxed from parallel spins. Some spins of a parallel start turned over by themselves, so there is no relaxed parallel state to compare with. The list leaves out further states, from +12.6 up."]}}